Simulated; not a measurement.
{"film": "amorphous In–Ga–Zn oxide (In:Ga:Zn = 3:2:1)", "defect": "one added H", "method": "Plane-wave PAW DFT in VASP 6.6.1, with the potentials In_d, Ga_d_GW, Zn, O and H, at 450 eV, in a periodic amorphous cell of about 72 metal atoms, made self-consistent at the one k-point (¼, ¼, ¼). Each run begins with a rough one in PBEsol, which in a charged cell gives a BRMIX warning, as it starts from neutral atoms. Every run is a single point at a structure that r²SCAN relaxed in our DFT code, in a cell that a learned potential had quenched. A defect's structure is a minimum from a search about one site. It needn't be the lowest there, nor its charge the stable one. The cell has one defect for about 100 O, and a uniform background cancels any charge. Its O are matched to the perfect film's by the least movement, which also names any vacant site, and a distance from the defect is from the nearest of that site and its H. r²SCAN and LAK are meta-GGAs, and HSE06 is a screened hybrid. A quadrupole coupling, as NMR sees it, is C_Q = eQV_zz/h, where V_zz is the largest principal value in size of the electric field gradient at the nucleus, with the atoms at rest and no spin. η is that tensor's asymmetry, from 0 to 1, and near 1 the sign of C_Q means little. Q is 2.85783 for ²H, −25.58 for ¹⁷O, 772 for ¹¹⁵In, 107 for ⁷¹Ga and 122 for ⁶⁷Zn, in mb (Pyykkö, Mol. Phys. 116, 1328, 2018), the last good to 8%. The cores are frozen, so their polarisation is left out. The atoms described are any H, any hydroxyl's O, the nearest metal to any H on metal and, where electrons are trapped, the nearby metal or pair of metals whose spheres gain most s electrons in r²SCAN. Beside an H, those must also match the metals that hold the electrons in our DFT code. If that leaves no O or no metal, the most changed one is added, which is that within 4 Å whose 1s level the defect moves most, up or down. In, Ga and Zn count as bonded to O within 2.65, 2.35 and 2.5 Å, and to H within 2.45, 2.2 and 2.25, and H to O within 1.3.", "film's_making": "The film is modelled by 8 cubic, periodic and stoichiometric cells of 174 atoms, with no surface and no hydrogen of their own. A learned potential cooled each from a melt, at 10 K/ps from 1,900 to 700 K, at no pressure. r²SCAN relaxed the cells to zero pressure, though a cube keeps a shear stress of about 1 GPa, and aged them: it put a vacancy (neutral, and +2) or a proton at each O, or a hydride beside each metal atom, relaxed, undid that and relaxed again, and kept any form that was over 0.04 eV lower with no O–O or metal–metal bond. A wider search can still find lower ones. A sputtered or ALD film isn't made so, and its structure may differ.", "known_errors": "Against PySCF's r²SCAN with all electrons in 11 small molecules, the gradients at In, Ga and Zn were on average 10 to 12% too small with the usual potentials, and 2 to 4% with semicore ones, which free the next s and p shells. With either they were about 4% too small at O, and 3% too large at H. In four cells of amorphous InGaZnO₄, semicore potentials raised In's by 10%, Ga's by 9% and Zn's by 4%. No value here is corrected for that. In five defects' cells with the usual potentials, a cutoff of 600 eV or four k-points moved an element's in r²SCAN by under 1% on average. No larger cell was tried, and no second code has repeated a film.", "lab_check": "Against seven measured couplings of Zn, Ga and O in crystalline oxides and hydroxides, r²SCAN's median miss was 20%, which misses our bar of 15%, LAK's 20% and HSE06's 18%. r²SCAN's were 20 to 26% too small at three Ga, 43% at the one Zn, and up to 17% too large at three O. With semicore potentials, which we tried afterwards, its median miss was 18%. We found none at In or H, or in a film.", "series": "Quadrupole couplings: added H atoms in amorphous In–Ga–Zn oxide (In:Ga:Zn = 3:2:1)", "cell": {"name": "cell 6, site 85", "atoms_with_no_defect": "In36 Ga24 Zn12 O102", "side_Å": 13.09, "film's_density_g/cm³": 6.15}, "charge": "+1", "hydrogen_is": "a hydroxyl", "atoms_within_4_Å_of_the_defect_or_described_below,_by_their_numbers_in_this_cell,_xyz_in_Å": "H 174: 0.00 0.00 0.00; O 131: 0.95 0.22 0.04; O 96: -1.65 0.52 -0.44; O 119: -0.55 -1.72 1.46; In 20: -0.31 1.88 -1.34; In 3: 1.58 -1.31 1.45; In 10: -2.10 -0.32 1.45; O 155: 0.03 -1.79 -1.91; Zn 66: -1.60 -0.81 -1.98; In 2: 1.93 -0.80 -1.85; Zn 65: 1.88 1.86 1.05; O 98: 1.27 1.21 -2.44; O 156: 0.46 3.03 0.24; O 85: 2.43 -2.12 -0.24; O 162: -2.00 1.66 2.11; O 116: 2.74 0.40 1.97; O 86: -1.26 0.81 -3.22; Ga 53: -0.91 -3.48 0.97; Zn 71: -0.65 3.33 1.84; In 15: -3.23 2.28 0.18", "nuclei": [{"nucleus": "²H of atom 174", "is": "a hydroxyl's H", "neighbours_(and_how_many_O_each_metal_has)": "nearest O at 0.978 and 1.79 Å; its O has Zn at 2.14 Å (5 O), In at 2.18 Å (5 O), In at 2.36 Å (6 O), In at 2.50 Å (6 O)", "C_Q_MHz": {"r²SCAN": 0.247, "LAK": 0.246, "HSE06": 0.249}, "η": {"r²SCAN": 0.07, "LAK": 0.07, "HSE06": 0.07}}, {"nucleus": "¹⁷O of atom 131", "is": "a hydroxyl's O", "neighbours_(and_how_many_O_each_metal_has)": "Zn at 2.14 Å (5 O), In at 2.18 Å (5 O), In at 2.36 Å (6 O), In at 2.50 Å (6 O); H at 0.978 Å", "from_the_defect_Å": 0.98, "in_the_perfect_film": "Zn at 2.01 Å (5 O), In at 2.11 Å (5 O), In at 2.17 Å (6 O), In at 2.26 Å (6 O)", "moved_from_there_Å": 0.1, "in_the_perfect_film_in_r²SCAN": {"C_Q_MHz": 2.66, "η": 0.57}, "C_Q_MHz": {"r²SCAN": -5.29, "LAK": -5.65, "HSE06": -5.26}, "η": {"r²SCAN": 0.21, "LAK": 0.16, "HSE06": 0.24}}, {"nucleus": "¹¹⁵In of atom 20", "is": "the most changed metal within 4 Å", "neighbours": "O at 2.04, 2.10, 2.10, 2.12, 2.37 and 2.50 Å; nearest metal Zn at 3.05 Å", "from_the_defect_Å": 2.33, "in_the_perfect_film": "O at 2.06, 2.08, 2.11, 2.17, 2.17 and 2.51 Å; nearest metal Zn at 2.98 Å", "moved_from_there_Å": 0.33, "in_the_perfect_film_in_r²SCAN": {"C_Q_MHz": -166, "η": 0.49}, "C_Q_MHz": {"r²SCAN": -230, "LAK": -229, "HSE06": -240}, "η": {"r²SCAN": 0.89, "LAK": 0.89, "HSE06": 0.89}}], "other_atoms_within_4_Å": {"columns": "the atom (and its neighbours), its distance from the defect in Å, C_Q in MHz in the perfect film in r²SCAN, the same here in r²SCAN, LAK and HSE06, and η here in r²SCAN", "rows": ["O 96 (In3Zn) 1.79 2.93 2.77 2.61 2.90 0.65", "O 119 (In2Ga) 2.32 5.33 5.54 5.18 5.77 0.17", "In 3 (5 O) 2.51 -94 -126 -124 -132 0.65", "In 10 (5 O) 2.57 268 254 250 266 0.37", "O 155 (InGaZn) 2.62 4.85 5.02 4.73 5.20 0.55", "Zn 66 (4 O) 2.67 -21.5 -19.4 -19.6 -20.2 0.81", "In 2 (6 O) 2.79 160 228 226 241 0.44", "Zn 65 (5 O) 2.85 -17.7 -26.9 -27.4 -27.6 0.51", "O 98 (In4) 3.01 -1.05 -1.52 -1.43 -1.59 0.16", "O 156 (InGaZn2) 3.08 2.62 2.38 2.29 2.46 0.09", "O 85 (In3) 3.24 5.03 5.17 4.76 5.47 0.49", "O 162 (In3Zn) 3.35 -2.53 2.50 -2.15 2.81 0.94", "O 116 (InGaZn) 3.40 4.60 5.10 4.78 5.28 0.75", "O 86 (In3Zn2) 3.55 -1.28 -1.20 -1.22 1.16 0.94", "Ga 53 (4 O) 3.72 15.8 15.5 15.5 16.2 0.57", "Zn 71 (5 O) 3.86 30.2 29.8 30.4 29.9 0.72", "In 15 (7 O) 3.96 184 160 158 168 0.13"]}, "run_times": ["r²SCAN ground state, with core levels and field gradients, in VASP, 2 runs (174 to 175 atoms): 574 to 795 s each on 16 vCPUs (AMD EPYC, Intel Xeon).", "LAK ground state, with core levels and field gradients, in VASP (175 atoms): 1,025 s on 16 vCPUs (AMD EPYC).", "HSE06 ground state, with core levels and field gradients, in VASP (175 atoms): 3,379 s on 16 vCPUs (Intel Xeon)."]}